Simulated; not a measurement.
{"formula": "La4IrPd", "space_group": "P2_1/m", "property": "optical response and colour of a metal", "method": {"name": "r²SCAN", "program": "dft", "known_error": "In our tests on 21 metals, its reflectance near 633 nm missed the measured one by 4 percentage points in the median, but by 19 to 28 in copper, TiN and AuAl₂, and in an earlier test by 38 in VN."}, "notes": ["The spectrum is that of independent particles, without local fields or spin–orbit coupling. The free electrons' damping isn't calculated, but taken as 0.1 eV. The transitions between bands are smeared by 0.1 eV, and their lifetimes, which would smooth peaks and dips, are left out.", "A reflectance is a flat surface's at normal incidence, and the colour is that of its mirror reflection in daylight. They and ε are means over polarisations. The film is free-standing and has that mean ε, and the sunlight is AM1.5G. The sphere is far smaller than the wavelength, and a value for a range is a mean over photon energy. The dip is the lowest clear local minimum from 390 to 750 nm, and its place is only rough.", "r²SCAN misplaces the f levels of La, so the transitions from or to them are unreliable.", "The lowest plasmon is taken as the first energy at which ε₁ rises through zero with an ε₂ under 2, or under 5 if that zero is sharp. The strongest peak of energy loss can lie far higher. Over 8 eV ε₁ often grazes zero, so the plasmon can be many eV wide, and another zero could have counted. Its energy hasn't been tested against measurement."], "structure": {"cell": {"a": 6.607, "b": 7.081, "c": 8.05, "beta": 107.97}, "sites": [["La", "2e", 0.0593, 0.25, 0.3954], ["La", "2e", 0.0622, 0.25, 0.8836], ["La", "4f", 0.4949, 0.0022, 0.2607], ["Ir", "2e", 0.7459, 0.25, 0.5617], ["Pd", "2e", 0.7297, 0.25, 0.0573]], "relaxed_in": "r²SCAN", "starting_structure": "a calculated one from the Alexandria database"}, "values": {"unscreened_plasma_energy_of_free_electrons_eV": 3.09, "least_unscreened_plasma_energy_over_polarisations_eV": 2.75, "polarisation_of_plasmon_and_onset": "in the direction in which the crystal conducts best", "lowest_plasmon_eV": 10.98, "interband_onset_eV": null, "reflectance_percent": {"450 nm": 42, "550 nm": 54, "633 nm": 60, "650 nm": 62}, "permittivity_at_633_nm": {"ε1": -7.2, "ε2": 14}, "dip_in_reflectance": {"wavelength_nm": 450, "reflectance_percent": 42}, "interband_ε2": {"0.5 eV": 89, "0.75 eV": 56, "1 eV": 39, "1.25 eV": 31, "1.5 eV": 24, "2 eV": 13, "3 eV": 11, "5 eV": 7.4}, "plasmonic_quality_−ε1/ε2_at_633_nm": 0.52, "colour_CIELAB": {"L*": 78, "a*": 1, "b*": 12, "C*": 12}, "sunlight_absorbed_by_an_opaque_piece_percent": 39, "daylight_through_a_10_nm_film_percent": 35, "width_of_hyperbolic_range_eV": 0.0, "absorption_of_a_small_sphere_in_water_um2_per_um3": {"400 to 700 nm": 22, "700 to 1350 nm": 5.1}, "mean_interband_ε2_from_800_to_2500_nm": 44}, "ground_state": {"method": "r²SCAN", "program": "dft", "energy_above_hull_meV_per_atom": 35, "magnetic_order": "none"}, "notes_on_the_results": {"notes": ["The free electrons' plasma energy is 3.09 eV (3.4 nearly perpendicular to the ab plane, 3.1 at 5° from a and 2.8 along b). The plasmon is given for light polarised in the direction in which the crystal conducts best. That polarisation's ε₁ first rises through zero at 2.67 eV, but with an ε₂ of 9.7 that is too damped to count as a plasmon. The lowest zero that is sharp, or has little loss, is the plasmon at 10.98 eV.", "For light polarised in the direction in which the crystal conducts best, the ε₂ of the transitions between bands is already over 1 at 0.3 eV, the lowest energy that is looked at, so no onset is given. A clear window, in which it stays under 1 just above the plasmon, is looked for only where the plasmon lies under 5 eV.", "At 633 nm, depending on the polarisation, the reflectance runs from 56 to 65%, a contrast of 10 points by the unrounded values.", "The absorption of a small sphere of it in water has no strong, clear peak between 0.5 and 5 eV, but rises to 71 μm² per μm³ by 5 eV. The sphere's plasmon needs ε₁ near −3.5 and a small ε₂.", "From 2.67 eV to 3.52 eV, ε₁ is negative for one polarisation and positive for another. But to count as hyperbolic it has to be larger in size than ε₂ in both, and no such range is 0.05 eV wide. Within that stretch it comes nearest at 3.22 eV, where ε is −0.97 + 13i nearly perpendicular to the bc plane and 0.96 + 12i at 3° from c."]}, "run_times": {"this_property": ["r²SCAN single point with independent-particle optics (12 atoms, 160 k-points, 295 bands, k·p interpolation between the k-points): 1.9 min on 16 vCPUs (AMD EPYC)."]}}